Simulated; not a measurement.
{"formula": "Al3Si2O7(OH)3", "space_group": "P-1", "property": "elastic stiffness", "method": {"name": "r²SCAN, from the stresses under strains of about 1% with the atoms relaxed, at 0 K", "program": "dft", "known_error": "In our tests of r²SCAN on semiconductors and insulators without moments, the bulk modulus was typically 6% from the measured one (167 crystals), and the shear modulus 4%, mostly too high (57)."}, "notes": ["The constants are the independent ones, in Voigt's notation, with x along a and y in the plane of a and b.", "The first three moduli are a polycrystal's, as Hill's means of Reuss's and Voigt's bounds, and they give the sound speeds and the Debye temperature. The hydrostatic bulk modulus is a single crystal's, in the limit of zero pressure. The minimum conductivity is Cahill's estimate of what vibrations alone would carry in the same solid fully disordered, at high temperature, and isn't the crystal's.", "An elastically stable crystal can still have unstable vibrations.", "The remaining notes are on the crystal's structure and ground state.", "The gap in r²SCAN is typically 20 to 30% too narrow, by our tests."], "values": {"bulk_modulus_GPa": 138, "shear_modulus_GPa": 92.6, "young_modulus_GPa": 227, "poisson_ratio": 0.23, "elastically_stable": true, "elastic_constants_GPa": {"C11": 254, "C12": 78.8, "C13": 82.4, "C22": 292, "C23": 59.4, "C33": 276, "C44": 90.1, "C55": 94.0, "C66": 94.2, "C14": -11.8, "C15": -37.1, "C16": -20.8, "C24": -26.7, "C25": 4.2, "C26": -2.2, "C34": 15.8, "C35": -15.2, "C36": -6.8, "C45": -3.5, "C46": 2.0, "C56": -6.9}, "density_g_per_cm3": 3.23, "hydrostatic_bulk_modulus_GPa": 135, "bulk_modulus_bounds_GPa": [135, 140], "shear_modulus_bounds_GPa": [89.6, 95.7], "universal_anisotropy_index": 0.38, "bulk_over_shear_modulus": 1.49, "young_moduli_along_x_y_z_GPa": [197, 252, 239], "linear_compressibilities_along_x_y_z_per_TPa": [2.8, 2.23, 2.38], "longitudinal_sound_speed_km_per_s": 8.99, "transverse_sound_speed_km_per_s": 5.35, "mean_sound_speed_km_per_s": 5.93, "debye_temperature_K": 862, "minimum_lattice_thermal_conductivity_W_per_m_K": 2.6}, "measured": ["Measured on Al3Si2O7(OH)3 (phase pi): density 3.23 g/cm³."], "structure": {"cell": {"a": 6.096, "b": 7.276, "c": 7.722, "alpha": 64.41, "beta": 88.66, "gamma": 87.02}, "sites": [["Al", "2i", 0.1472, 0.1512, 0.3963], ["Al", "2i", 0.2849, 0.2526, 0.0082], ["Al", "2i", 0.3519, 0.3489, 0.6059], ["H", "2i", 0.1108, 0.5017, 0.1292], ["H", "2i", 0.1979, 0.7668, 0.0127], ["H", "2i", 0.3804, 0.996, 0.8688], ["Si", "2i", 0.1413, 0.7781, 0.2944], ["Si", "2i", 0.3655, 0.7258, 0.7102], ["O", "2i", 0.0697, 0.756, 0.0983], ["O", "2i", 0.0716, 0.282, 0.5636], ["O", "2i", 0.1387, 0.3609, 0.153], ["O", "2i", 0.1587, 0.888, 0.6035], ["O", "2i", 0.2115, 0.011, 0.232], ["O", "2i", 0.2968, 0.4902, 0.772], ["O", "2i", 0.3418, 0.6105, 0.3976], ["O", "2i", 0.3601, 0.1381, 0.8473], ["O", "2i", 0.4265, 0.2174, 0.4404], ["O", "2i", 0.4336, 0.7526, 0.8999]], "relaxed_in": "r²SCAN", "starting_structure": "a measured one from the Crystallography Open Database"}, "ground_state": {"method": "r²SCAN", "program": "dft", "energy_above_hull_meV_per_atom": 11, "magnetic_order": "none"}, "notes_on_the_results": {"notes": ["The remaining notes are on the crystal's structure and ground state.", "The crystal's relaxation began in space group P1 with 36 atoms in the primitive cell, and ended within 0.03 Å of the higher symmetry of space group P-1."]}, "run_times": {"this_property": ["r²SCAN relaxation in a fixed cell for the elastic constants, 13 runs (36 atoms, 64 k-points): from 20 s (1 step) to 61 s (7 steps) on 16 vCPUs (AMD EPYC), summing to 10 min."]}}